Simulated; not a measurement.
{"formula": "LiNiPdF6", "space_group": "P4_2nm", "property": "refractive index and optical absorption", "method": {"name": "r²SCAN+U by independent particles, moved to HSE06's gap, without excitons, local fields, phonons or spin–orbit coupling", "program": "dft", "known_error": "We have no test on magnets, and in our tests on 54 other crystals with direct gaps over 1.2 eV, it missed the refractive index measured below the gap by 3% on average."}, "notes": ["The onsets share the error of HSE06's gap. In our tests on 44 magnetic insulators of 3d metals, HSE06 missed the measured gap, mostly an edge of absorption, by 0.7 eV on average, and was usually too wide.", "The remaining notes are on the crystal's structure and ground state.", "r²SCAN+U can choose the wrong magnetic order, or give one to a crystal that really has none."], "caution": "Some of these results are doubtful; see the notes after them.", "values": {"refractive_index_at_long_wavelengths": 1.74, "electronic_permittivity": 3.01, "refractive_index_at_589_nm": 1.79, "refractive_index_at_589_nm_by_polarisation": {"across c": 1.79, "along c": 1.81}, "birefringence_at_long_wavelengths": 0.078, "birefringence_at_589_nm": 0.09, "abbe_number": null, "onset_of_direct_absorption_at_1_per_μm_eV": 2.69, "onset_above_band_gap_eV": 0.06, "onset_of_direct_absorption_at_10_per_μm_eV": 3.32, "direct_absorption_at_589_nm_per_μm": 0, "efficiency_of_an_ideal_solar_cell_0.5_μm_thick_by_direct_absorption_percent": 4.4}, "structure": {"cell": {"a": 4.635, "c": 9.433}, "sites": [["Li", "2a", 0, 0, 0], ["Ni", "2a", 0, 0, 0.3357], ["Pd", "2a", 0, 0, 0.6695], ["F", "4c", 0.1975, 0.1975, 0.4981], ["F", "4c", 0.1999, 0.1999, 0.8381], ["F", "4c", 0.1983, 0.1983, 0.1704]], "relaxed_in": "r²SCAN+U (U = 2.4 eV on Ni)", "starting_structure": "a calculated one from the Alexandria database"}, "ground_state": {"method": "r²SCAN+U", "program": "dft", "energy_above_hull_meV_per_atom": 23, "magnetic_order": "antiferromagnetic"}, "notes_on_the_results": {"notes": ["Every transition is moved up by 1.67 eV, which makes the least direct gap 2.64 eV, as in HSE06. That is also its band gap, to within 0.02 eV.", "The transition across r²SCAN+U's least direct gap is forbidden or nearly so: its Kane energy 2|p|²/m is under 0.01 eV. No transition at that point up to 3.0 eV higher has a mean Kane energy of 1 eV.", "Some polarisation reaches 1 per μm at 2.67 eV, and at 2.76 eV all of them do, a spread of 0.09 eV. By axis, it is first reached at 2.68 eV across c and 2.72 eV along c.", "Up to 10 eV, the mean ε₂, smoothed by 0.1 eV, has 5 peaks, of which the lowest in energy and the most prominent are 0.63 at 3.4 eV, 1.9 at 4.4 eV, 1.9 at 5.7 eV and 3.1 at 7.1 eV.", "The mean index rises by 0.0627 from 656 to 486 nm, for an Abbe number of 12.7, which doesn't count, since the crystal absorbs at or near those wavelengths.", "Sunlight (AM1.5G) offers 4.7 mA/cm² above the band gap of 2.63 eV, of which a film 500 nm thick on a mirror, with no reflection at its front, absorbs 2.1. With only the radiative loss of a perfect absorber with that gap, a film's efficiency would be 4.4%. That is as uncertain as the absorption near the edge.", "The shift exceeds the gap that it corrects, so the strength of the absorption near the edge is uncertain. Where that absorption is strong, the index is uncertain too, even at long wavelengths. In a magnet one shift for all transitions is crude, and those within an ion's own shell, which colour many such crystals, are missing. Its magnetic order, with its orbitals, has less symmetry than the given structure, and so adds to any difference between polarisations. Domains, or warmth, would average that part out.", "The order of its spins splits polarisations that the given structure makes alike, so the spread of the onsets is unsure, and the birefringence may owe something to that order.", "The remaining notes are on the crystal's structure and ground state.", "In its magnetic order, a distortion strains the crystal by up to 1.8% and shifts atoms by up to 0.10 Å, which is averaged out in the structure that is given.", "The crystal has moments on Pd, which has no U, and in our tests on such compounds the gap in r²SCAN+U was typically a third of HSE06's."]}, "run_times": {"this_property": ["HSE06 single point with band energies (36 atoms, 30 k-points, bands at 6 k-points, spin-polarised): 97 s on 32 vCPUs (Intel Xeon).", "r²SCAN+U single point with independent-particle optics (36 atoms, 128 k-points, 296 bands, k·p interpolation between the k-points, spin-polarised): 6.2 min on 16 vCPUs (AMD EPYC).", "r²SCAN+U single point with independent-particle optics (36 atoms, 128 k-points, 1 k-point for the optics, 85 empty bands, spin-polarised): 69 s on 16 vCPUs (AMD EPYC).", "Together these used 2.8 vCPU-hours."]}}